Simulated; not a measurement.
{"material": "amorphous SiO₂/largely crystalline HfO₂ with an oxide layer of 50% Ce and 50% In", "family": "dipole layers between amorphous silica and largely crystalline hafnia", "design": {"dopant": "Ce", "codopant": "In", "share": 50}, "added_cations_1e14_per_cm2": {"Ce": 3.63, "In": 3.63}, "method": "Learned potentials made this structure. NEP89 quenched the two films, and PET-MAD relaxed them, and then, with every mass set to 25 u, melted the middle of the stack at 5000 K, held it at 3200 K for 4.5 ps, cooled it to 1400 K in 9 ps and then to 100 K, and relaxed it. r²SCAN at 500 eV (PAW, Γ point, dipole correction) then relaxed it for up to 12 steps, towards 0.12 eV/Å. Atoms tagged 0 stayed where the potentials put them, and those tagged 2 moved as one body. The undoped stacks' and crystalline oxides' values were calculated beforehand in the DFT code, with the same PAW files. A threshold shift is the vacuum step of a blank, which is the same stack with a layer of HfO₂, less this stack's.", "check_against_measurements": "This method missed its check: for six elements, differences between mean shifts were 0.32 V off, where 0.25 was allowed and predicting no change gives 0.44. That supports a large change's direction, and not its size. The other quantities are unchecked. No measured shift was compared for Ce. No measured shift was compared for In.", "limits": "There is no silicon channel, gate metal or fixed charge, and the layer was put at the interface by hand. The potentials have no explicit long-range electrostatics. PET-MAD's energies favour large dipoles more than r²SCAN's do, so it probably exaggerates differences between layers. The slab's free faces can set its gap. The melt's height is fixed by an assumed volume for each oxide, which the added thickness mostly repeats.", "note": "This is one small glass. Its step scatters from glass to glass by 0.6 to 1.2 V, depending on the layer, so only the mean of many is a prediction. A state's shares are as the DFT code divides it among the atoms, and another division would give other shares.", "zero_of_the_shifts": "The blank only adds HfO₂ to HfO₂, which should shift nothing, yet its vacuum step lies 0.26 ± 0.05 V from that of the stack with no layer, for an unknown cause. So the zero of these shifts is unsure by about that much, and those from the blank were mostly more negative than the measured ones.", "threshold_shift_of_all_cells_V": {"mean": -0.339, "standard_error": 0.061, "cells": 121, "mean_from_the_stack_with_no_layer": -0.083}, "r2SCAN": {"vacuum_step_hafnia_less_silica_eV": -1.54, "slab_gap_eV": 1.59, "highest_filled_state_shares": {"O": 0.95, "Si": 0.0, "Hf": 0.04, "In": 0.01, "Ce": 0.0}, "lowest_empty_state_shares": {"O": 0.05, "Si": 0.0, "Hf": 0.0, "In": 0.0, "Ce": 0.95}, "threshold_shift_V": -0.068, "largest_force_left_eV_per_angstrom": 0.076, "dopants": {"Ce": {"effective_coordination_number": 4.77, "oxygen_bond_angstrom": 2.213, "share_of_its_oxygens_on_Si": 0.4, "share_of_its_oxygens_on_Hf": 0.75}, "In": {"effective_coordination_number": 4.88, "oxygen_bond_angstrom": 2.109, "share_of_its_oxygens_on_Si": 0.4, "share_of_its_oxygens_on_Hf": 0.7}}, "Si_O_Si_bridges": 38, "oxygens_on_one_Si": 20, "O_O_bonds": 0}, "structure_from_the_learned_potentials": {"cell_angstrom": [10.5, 10.5, 29.0], "elements": "O O O Si O Si O Si O O O Si Si O Si O Si O O Si O O O Si Si O O O Si Si O Si O Si O Si O Si O Si O O Si O Si O O O O Si O O O O O O O O O O Si O Si O Si O O O O O Si O Hf Hf O Hf O O O O O O Hf O Hf Hf O Hf O Hf O O O O O Hf Hf Hf O O Hf O Hf O O O O Hf Hf O O O Hf O O O Hf O O Hf O O O Hf O O O O O O Hf O Hf O O O Hf O O Hf O O Hf O In In O O Ce In O O O O Ce O O Ce O O Ce O O O In O", "tags": "1110100110100011111010010000001110010101011001001011010100111100100011102221121221221211112211121112121211212121221211222122212121112122121212211111111111111111111111", "positions_angstrom": [[2.735, 5.788, 9.969], [5.809, 0.036, 11.945], [4.603, 0.102, 9.773], [3.048, 6.274, 8.467], [5.668, 6.126, 10.119], [3.704, 4.766, 6.002], [3.866, 1.414, 7.512], [5.266, 9.51, 10.8], [1.503, 10.053, 12.614], [5.513, 8.206, 5.387], [5.706, 6.354, 14.043], [8.765, 9.824, 6.32], [5.03, 0.634, 8.329], [2.208, 0.648, 5.564], [1.239, 9.23, 11.221], [7.192, 9.098, 14.003], [5.672, 7.32, 9.023], [9.744, 8.753, 13.541], [8.377, 1.422, 9.843], [8.962, 6.721, 6.511], [6.963, 4.942, 12.42], [8.94, 5.704, 7.791], [10.147, 10.12, 5.476], [2.841, 3.012, 12.279], [7.987, 1.631, 8.307], [7.657, 6.452, 5.541], [0.04, 3.918, 8.948], [5.44, 9.821, 7.438], [5.764, 9.775, 5.831], [8.961, 4.293, 8.588], [4.587, 8.377, 11.801], [2.201, 6.729, 15.198], [1.16, 1.495, 8.995], [3.611, 1.467, 5.912], [2.461, 5.691, 5.399], [6.916, 5.278, 14.012], [8.666, 0.412, 7.51], [8.907, 1.586, 11.332], [1.766, 6.825, 7.646], [1.131, 10.368, 9.105], [6.324, 6.992, 7.585], [8.069, 4.362, 9.947], [4.835, 0.842, 12.988], [6.371, 1.542, 8.38], [6.106, 6.777, 5.979], [5.685, 1.968, 13.691], [8.414, 3.063, 7.658], [5.112, 5.533, 5.576], [2.304, 9.634, 10.02], [1.471, 6.856, 6.037], [6.251, 8.643, 9.812], [0.004, 9.841, 10.231], [4.819, 0.511, 5.236], [2.037, 3.06, 13.699], [8.879, 8.308, 6.916], [8.195, 2.821, 12.125], [3.632, 4.993, 7.623], [3.628, 3.132, 5.59], [1.187, 7.66, 11.567], [10.403, 2.138, 11.166], [8.588, 9.862, 13.523], [6.813, 4.089, 15.166], [1.202, 9.896, 5.982], [1.726, 8.403, 5.502], [8.235, 4.376, 11.571], [1.096, 9.805, 7.586], [4.09, 7.516, 8.666], [7.354, 10.024, 5.503], [9.567, 5.203, 11.889], [3.894, 4.253, 12.346], [0.787, 2.771, 9.953], [10.402, 6.494, 5.769], [4.123, 9.615, 23.33], [9.379, 9.61, 23.343], [5.269, 0.862, 23.764], [2.971, 9.636, 19.601], [1.612, 4.379, 20.141], [0.343, 2.61, 21.946], [8.704, 0.373, 14.844], [5.595, 6.114, 21.946], [5.265, 4.365, 23.76], [1.727, 7.94, 20.092], [4.119, 6.112, 23.33], [8.125, 2.61, 21.76], [5.242, 8.308, 14.261], [1.46, 0.862, 22.228], [6.952, 9.422, 18.172], [9.623, 5.869, 15.886], [7.395, 4.377, 20.131], [8.053, 6.216, 19.502], [0.346, 9.612, 21.947], [8.12, 6.114, 21.759], [1.706, 0.928, 20.088], [9.212, 5.566, 17.919], [4.086, 4.344, 19.29], [1.455, 7.861, 22.224], [2.104, 3.288, 15.667], [2.955, 2.712, 19.658], [6.897, 7.853, 20.095], [2.829, 0.867, 23.703], [7.806, 9.372, 16.249], [0.022, 7.856, 23.758], [2.924, 6.226, 19.536], [5.265, 7.862, 23.761], [4.365, 9.625, 18.044], [9.235, 7.783, 16.389], [8.083, 0.862, 23.721], [5.466, 7.864, 18.33], [4.12, 2.612, 23.332], [6.48, 2.627, 18.205], [2.868, 6.109, 21.741], [4.016, 3.04, 16.46], [1.456, 4.36, 22.225], [2.874, 9.623, 21.743], [4.257, 10.194, 14.069], [5.6, 9.615, 21.951], [5.729, 0.694, 18.254], [6.655, 6.181, 18.065], [2.826, 4.363, 23.699], [9.377, 2.608, 23.342], [0.34, 6.109, 21.942], [6.613, 0.628, 16.385], [8.08, 7.863, 23.716], [6.711, 4.363, 22.242], [0.022, 4.359, 23.76], [1.817, 2.78, 17.957], [2.873, 2.61, 21.742], [8.625, 0.261, 12.2], [2.826, 7.864, 23.693], [3.253, 7.554, 14.218], [8.383, 9.58, 19.646], [6.854, 0.74, 20.015], [9.374, 6.108, 23.341], [4.099, 6.452, 17.787], [8.079, 4.361, 23.716], [8.129, 9.62, 21.76], [7.986, 2.504, 19.613], [0.026, 0.859, 23.763], [0.288, 4.168, 16.136], [6.715, 0.863, 22.245], [4.164, 1.15, 19.459], [5.599, 2.612, 21.952], [6.71, 7.863, 22.242], [9.496, 2.841, 18.397], [0.404, 4.387, 18.349], [10.208, 6.888, 12.739], [9.412, 7.856, 19.442], [2.8, 5.294, 15.645], [0.322, 1.003, 18.149], [7.157, 2.013, 14.992], [1.556, 9.72, 18.146], [8.375, 5.936, 14.383], [5.943, 8.293, 16.126], [1.499, 1.15, 15.763], [5.154, 4.523, 17.284], [1.426, 6.181, 18.157], [1.718, 8.031, 16.1], [1.924, 9.948, 14.653], [4.187, 7.873, 19.89], [2.059, 3.234, 10.848], [4.069, 6.159, 11.542], [3.592, 1.558, 12.231], [0.689, 6.34, 14.542], [9.389, 0.799, 19.889], [0.403, 7.994, 17.936], [9.28, 10.031, 17.634]]}, "structure_after_r2SCAN": {"cell_angstrom": [10.5, 10.5, 29.0], "elements": "O O O Si O Si O Si O O O Si Si O Si O Si O O Si O O O Si Si O O O Si Si O Si O Si O Si O Si O Si O O Si O Si O O O O Si O O O O O O O O O O Si O Si O Si O O O O O Si O Hf Hf O Hf O O O O O O Hf O Hf Hf O Hf O Hf O O O O O Hf Hf Hf O O Hf O Hf O O O O Hf Hf O O O Hf O O O Hf O O Hf O O O Hf O O O O O O Hf O Hf O O O Hf O O Hf O O Hf O In In O O Ce In O O O O Ce O O Ce O O Ce O O O In O", "tags": "1110100110100011111010010000001110010101011001001011010100111100100011102221121221221211112211121112121211212121221211222122212121112122121212211111111111111111111111", "positions_angstrom": [[2.685, 5.8, 9.95], [5.844, 0.209, 11.887], [4.596, 0.153, 9.773], [3.048, 6.274, 8.467], [5.664, 6.242, 10.171], [3.704, 4.766, 6.002], [3.866, 1.414, 7.512], [5.35, 9.624, 10.769], [1.534, 10.154, 12.613], [5.513, 8.206, 5.387], [5.628, 6.552, 13.86], [8.765, 9.824, 6.32], [5.03, 0.634, 8.329], [2.208, 0.648, 5.564], [1.314, 9.329, 11.218], [7.179, 9.254, 13.825], [5.681, 7.372, 9.018], [9.707, 8.829, 13.216], [8.42, 1.57, 9.827], [8.962, 6.721, 6.511], [6.99, 5.063, 12.312], [8.94, 5.704, 7.791], [10.147, 10.12, 5.476], [2.839, 3.155, 12.128], [7.987, 1.631, 8.307], [7.657, 6.452, 5.541], [0.04, 3.918, 8.948], [5.44, 9.821, 7.438], [5.764, 9.775, 5.831], [8.961, 4.293, 8.588], [4.673, 8.532, 11.789], [2.172, 7.041, 15.024], [1.122, 1.511, 8.946], [3.611, 1.467, 5.912], [2.461, 5.691, 5.399], [6.887, 5.546, 13.849], [8.666, 0.412, 7.51], [8.955, 1.693, 11.306], [1.766, 6.825, 7.646], [1.138, 10.393, 9.088], [6.324, 6.992, 7.585], [8.079, 4.38, 9.948], [4.826, 1.07, 12.852], [6.371, 1.542, 8.38], [6.106, 6.777, 5.979], [5.62, 2.273, 13.476], [8.414, 3.063, 7.658], [5.112, 5.533, 5.576], [2.352, 9.75, 10.003], [1.471, 6.856, 6.037], [6.285, 8.722, 9.768], [0.041, 9.85, 10.23], [4.819, 0.511, 5.236], [1.954, 3.288, 13.483], [8.879, 8.308, 6.916], [8.262, 2.906, 12.193], [3.632, 4.993, 7.623], [3.628, 3.132, 5.59], [1.378, 7.744, 11.516], [10.462, 2.207, 11.17], [8.591, 9.946, 13.329], [6.802, 4.372, 14.986], [1.202, 9.896, 5.982], [1.726, 8.403, 5.502], [8.276, 4.457, 11.552], [1.096, 9.805, 7.586], [4.09, 7.516, 8.666], [7.354, 10.024, 5.503], [9.64, 5.224, 11.859], [3.906, 4.374, 12.231], [0.805, 2.796, 9.896], [10.402, 6.494, 5.769], [3.772, 10.128, 22.926], [9.028, 10.123, 22.938], [4.918, 1.374, 23.36], [2.698, 10.177, 19.168], [1.303, 4.874, 19.749], [-0.008, 3.122, 21.541], [8.72, 0.535, 14.586], [5.244, 6.626, 21.541], [4.914, 4.877, 23.355], [1.358, 8.436, 19.653], [3.768, 6.624, 22.925], [7.774, 3.123, 21.355], [5.188, 8.546, 13.966], [1.109, 1.374, 21.823], [6.616, 9.94, 17.825], [9.549, 6.321, 15.653], [7.034, 4.873, 19.744], [7.714, 6.702, 19.135], [-0.005, 10.124, 21.543], [7.769, 6.626, 21.354], [1.38, 1.422, 19.69], [8.93, 6.019, 17.618], [3.786, 4.848, 18.925], [1.104, 8.373, 21.819], [1.906, 3.601, 15.443], [2.707, 3.188, 19.278], [6.523, 8.336, 19.697], [2.478, 1.379, 23.299], [7.612, 9.762, 15.981], [-0.329, 8.369, 23.353], [2.608, 6.713, 19.112], [4.914, 8.375, 23.356], [4.06, 10.134, 17.55], [9.144, 8.251, 16.106], [7.732, 1.375, 23.316], [5.163, 8.352, 17.942], [3.769, 3.124, 22.928], [6.134, 3.151, 17.838], [2.517, 6.621, 21.336], [3.787, 3.275, 16.318], [1.105, 4.872, 21.821], [2.523, 10.135, 21.338], [4.248, 10.46, 13.963], [5.249, 10.127, 21.546], [5.423, 1.214, 17.758], [6.34, 6.646, 17.683], [2.474, 4.876, 23.294], [9.026, 3.12, 22.938], [-0.011, 6.622, 21.538], [6.594, 1.113, 16.025], [7.729, 8.375, 23.311], [6.36, 4.875, 21.837], [-0.329, 4.871, 23.356], [1.517, 3.228, 17.64], [2.522, 3.122, 21.337], [8.573, 0.329, 12.011], [2.475, 8.376, 23.288], [3.246, 7.786, 14.029], [8.032, 10.091, 19.29], [6.501, 1.257, 19.591], [9.023, 6.621, 22.937], [3.805, 6.924, 17.419], [7.728, 4.874, 23.311], [7.778, 10.132, 21.355], [7.636, 3.008, 19.225], [-0.325, 1.372, 23.358], [0.092, 4.525, 15.824], [6.364, 1.376, 21.84], [3.857, 1.587, 19.07], [5.248, 3.125, 21.547], [6.359, 8.376, 21.838], [9.133, 3.301, 17.982], [0.085, 4.801, 18.032], [10.246, 7.005, 12.495], [9.04, 8.338, 19.152], [2.748, 5.569, 15.447], [-0.004, 1.48, 17.836], [7.287, 2.358, 14.531], [1.304, 10.218, 17.697], [8.299, 6.308, 14.17], [5.772, 8.663, 15.861], [1.305, 1.537, 15.543], [4.895, 4.957, 16.909], [1.102, 6.613, 17.715], [1.715, 8.391, 15.868], [1.98, 10.265, 14.672], [3.816, 8.413, 19.465], [2.101, 3.318, 10.686], [3.973, 6.304, 11.506], [3.54, 1.685, 12.094], [0.683, 6.672, 14.368], [9.049, 1.321, 19.548], [0.119, 8.48, 17.743], [9.018, 10.428, 17.401]]}, "run_times": ["melt and quench of 2 cells with the learned potential PET-MAD, 64 runs (166 atoms): 2,064 to 6,425 s each on 4 vCPUs (AMD EPYC, Intel Xeon).", "r²SCAN relaxation, 127 runs (166 atoms): 439 to 4,465 s each on 16 vCPUs (AMD EPYC, Intel Xeon).", "HSE06 single point, 4 runs (166 atoms): 802 to 1,595 s each on 16 vCPUs (AMD EPYC, Intel Xeon).", "r²SCAN relaxation, with no result as it passed its time limit: 21,604 s on 16 vCPUs (AMD EPYC)."]}